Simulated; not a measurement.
{"formula": "MgHg3Te4", "space_group": "Pmn2_1", "property": "surface energy and band edges", "of": {"face": "(0 1 0)", "termination": "Hg2Te2, with MgHgTe2 at 1.33 Å beneath it as cut"}, "method": {"name": "r²SCAN+rVV10 on a slab, with HSE06 for the band edges that are marked so", "program": "dft", "known_error": "In our tests on ten faces, ionisation energies were on average 0.4 eV off in HSE06 and 0.8 in r²SCAN, and up to 1.1 and 1.7 too low (MgO), and seven faces' affinities 0.3 and 0.4 eV off on average, and up to 0.9 and 1.2; the surface energy is untested."}, "notes": ["The cut breaks 5.8 Hg–Te (2.82 Å) bonds per nm², for the two new faces together.", "The slab is bare and stoichiometric. A learned potential (PET-OMat) chose its cut and starting positions, from which r²SCAN+rVV10 relaxed it, with its middle held. A reconstruction may have been missed.", "The remaining notes are on the crystal's structure and ground state.", "The ground state's band edges weren't searched for again with spin–orbit coupling, so its gap with that may be too wide. The ground state's two gaps alone don't show whether spin–orbit coupling has inverted the bands.", "With spin–orbit coupling a gap in r²SCAN+rVV10 is usually too narrow, unless the bands are inverted, so it needn't be nearer the real one than the gap without."], "caution": "Some of these results are doubtful; see the notes after them.", "values": {"surface_energy_J_per_m2": 0.23, "ionisation_energy_eV": 5.37, "electron_affinity_eV": 4.92, "ionisation_energy_hse06_eV": 5.58, "electron_affinity_hse06_eV": 4.75, "gap_at_face_eV": 0.45, "tensile_surface_stress_averaged_over_directions_N_per_m": 0.2, "outer_atoms_move_out_from_slab_middle_A": {"Te": 0.25, "Hg": -0.72}}, "structure": {"cell": {"a": 9.175, "b": 7.948, "c": 7.549}, "sites": [["Mg", "2a", 0, 0.1667, 0], ["Hg", "2a", 0, 0.834, 0.5015], ["Hg", "4b", 0.2501, 0.6662, 0.0017], ["Te", "2a", 0, 0.1676, 0.3693], ["Te", "2a", 0, 0.8371, 0.8761], ["Te", "4b", 0.2475, 0.3315, 0.8764]], "relaxed_in": "r²SCAN+rVV10", "starting_structure": "a calculated one from the Alexandria database", "slab": {"atoms": 48, "thickness_A": 23.8, "surface_cell": {"a": 7.55, "b": 9.18, "gamma": 90.0}}}, "ground_state": {"method": "r²SCAN+rVV10", "program": "dft", "energy_above_hull_meV_per_atom": 18, "magnetic_order": "none"}, "notes_on_the_results": {"notes": ["The values leave out spin–orbit coupling, which takes the crystal's gap from 0.45 to 0.21 eV, and can move both band edges. If it inverts the bands, the real face may have states that cross the gap.", "Another cut of this face gives 0.3 J/m².", "The remaining notes are on the crystal's structure and ground state.", "In r²SCAN+rVV10, a gap as narrow as this crystal's is often half the real one, or less."]}, "run_times": {"this_property": ["The learned potential PET-OMat, first guess at the structure, which DFT may not use (16 atoms): 12 s on 4 vCPUs (AMD EPYC).", "The learned potential PET-OMat, screening and relaxations of candidate slabs, 3 runs (at most 128 atoms): from 42 s (1 face) to 4.0 min (13 faces) on 16 vCPUs, summing to 5.5 min.", "r²SCAN+rVV10 relaxation in a fixed cell, 10 runs (cell with vacuum): from 32 s (32 atoms, 9 k-points, 5 steps) to 80 s (48 atoms, 6 k-points, 5 steps) on 16 vCPUs, summing to 8.5 min.", "r²SCAN+rVV10 single point, 16 runs: from 16 s (16 atoms, 80 k-points) to 70 s (48 atoms, 16 k-points, cell with vacuum) on 16 vCPUs (AMD EPYC), summing to 10 min.", "r²SCAN+rVV10 single point, 3 runs: from 48 s (16 atoms, 4×4×4 k-mesh) to 60 s (32 atoms, 6 k-points, cell with vacuum) on 4 vCPUs, summing to 2.8 min.", "r²SCAN+rVV10 single point with band energies, 5 runs (48 atoms, cell with vacuum): from 99 s (16 k-points, bands at 14 k-points) to 2.5 min (12 k-points, bands at 14 k-points) on 16 vCPUs, summing to 10 min.", "r²SCAN+rVV10 single point with band energies, 2 runs (16 atoms, 36 k-points, bands at 1 k-point): 25 to 30 s each on 4 vCPUs (AMD EPYC).", "HSE06 single point (16 atoms, 36 k-points): 34 s on 32 vCPUs (AMD EPYC).", "HSE06 single point, 5 runs (32 atoms, cell with vacuum): from 88 s to 2.9 min (both of those: 6 k-points) on 16 vCPUs (AMD EPYC), summing to 11 min.", "Together these used 13 vCPU-hours.", "These runs were for 5 cuts of its faces together."]}}